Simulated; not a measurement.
{"formula": "CsAuCl3", "space_group": "I4/mmm", "property": "the gap, split-off energies, and Rashba and valley splittings of an insulator", "method": {"name": "a study of the band edges with spin–orbit coupling, starting from the crystal as relaxed in r²SCAN+rVV10", "program": "dft", "settings": {"functional": "r2SCAN"}, "run_in": "r²SCAN with spin–orbit coupling", "as_run": ["The DFT code calculated the crystal again in r²SCAN with spin–orbit coupling, self-consistently and with no atom moved."], "in_general": "The DFT code finds the band edges self-consistently with spin–orbit coupling, on the ground state's structure. A Rashba or other linear coefficient is half the slope at which the spins' branches part, from where time reversal joins them. In r²SCAN, split-off energies lie typically 5% under the measurements in Carrier and Wei (arXiv:cond-mat/0403409). One giant Rashba splitting matches Sakano's photoemission (arXiv:1205.3005). The gaps are too narrow. The DFT code gives the levels and spins. Our own scripts take their differences and slopes, and take the crystal field out of a split-off energy by Hopfield's model."}, "notes": ["The DFT code calculated the crystal again in r²SCAN with spin–orbit coupling, self-consistently and with no atom moved.", "The crystal has an inversion, which with time reversal keeps every level twofold, so no band's spins are split."], "structure": {"cell": {"a": 7.342, "c": 10.799}, "sites": [["Cs", "4d", 0, 0.5, 0.25], ["Au", "2a", 0, 0, 0], ["Au", "2b", 0, 0, 0.5], ["Cl", "4e", 0, 0, 0.2143], ["Cl", "8h", 0.2744, 0.2744, 0]], "relaxed_in": "r²SCAN+rVV10", "starting_structure": "a measured one from the Crystallography Open Database"}, "values": {"band_gap_with_spin–orbit_coupling_in_r²SCAN_in_eV": 0.53, "split-off_energy_of_the_valence_edge_in_r²SCAN_in_eV": null, "spin_splitting_at_the_valence_edge_in_r²SCAN_in_meV": 0, "linear_coefficient_of_the_valence_edge's_spin_splitting_in_r²SCAN_in_eV_Å": 0, "share_of_Rashba's_pattern_in_the_valence_edge's_spins_in_r²SCAN_in_%": 0, "share_of_the_valence_edge's_spins_on_one_axis_in_r²SCAN_in_%": null, "overall_share_of_the_valence_edge's_spins_on_one_axis_in_r²SCAN_in_%": null, "split-off_energy_of_the_conduction_edge_in_r²SCAN_in_eV": null, "spin_splitting_at_the_conduction_edge_in_r²SCAN_in_meV": 0, "linear_coefficient_of_the_conduction_edge's_spin_splitting_in_r²SCAN_in_eV_Å": 0, "share_of_Rashba's_pattern_in_the_conduction_edge's_spins_in_r²SCAN_in_%": 0, "share_of_the_conduction_edge's_spins_on_one_axis_in_r²SCAN_in_%": null, "overall_share_of_the_conduction_edge's_spins_on_one_axis_in_r²SCAN_in_%": null, "valley_splitting_of_the_valence_edge_in_r²SCAN_in_meV": 0}, "notes_on_the_results": {"notes": ["Band gap with the coupling: 0.53 eV, indirect, from a point near k = (0.4, 0, 0.02) to a point near k = (0.5, 0, 0), against 0.56 eV without it. At the conduction edge's k-point the direct gap is only 60 meV wider. Here k is in the reciprocal axes of the conventional cell.", "Without the coupling, neither edge is a threefold level that lies clear of the other bands, so no split-off energy is given."]}, "run_times": {"this_calculation": ["r²SCAN single point, 2 runs (10 atoms): 6 s (3×3×3 k-mesh) and 9 s (5×5×5 k-mesh) on 4 vCPUs.", "r²SCAN single point with band energies, 2 runs (10 atoms, 75 k-points): 8 s (bands at 24 k-points) and 17 s (bands at 62 k-points) on 4 vCPUs.", "r²SCAN+SOC single point with band energies (10 atoms, 75 k-points, with a search for the band edges over many further k-points): 22 s on 16 vCPUs (Intel Xeon).", "Together these used 8.5 vCPU-minutes."]}}